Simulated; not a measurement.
{"formula": "CaLaC", "space_group": "C2/m", "property": "orbital make-up of the electronic states", "method": {"name": "r²SCAN, with Löwdin's projections of the states", "program": "our DFT code", "known_error": "In our tests on 61 crystals, our DFT code and VASP agreed within 0.05 eV on a centre and 1 point on a share nine times in ten, but another choice of orbitals often changes a share by 10 to 60% of itself, and typically moves a centre by 0.1 eV, or by 0.3 for an early metal's d and 0.7 for a metal's p."}, "notes": ["Our DFT code projects the states on free atoms' orbitals, made orthogonal by Löwdin's method, and our own script averages over energy, so counts and shares are approximate.", "The remaining notes are on the crystal's structure and ground state.", "r²SCAN can give a metal moments that are too large, or that the real one lacks, and can choose the wrong order."], "caution": "The crystal's structure or ground state is in some doubt; see the notes after the results.", "structure": {"cell": {"a": 7.527, "b": 3.866, "c": 13.014, "beta": 95.25}, "sites": [["Ca", "4i", 0.1263, 0, 0.3768], ["La", "4i", 0.3803, 0, 0.1148], ["C", "4i", 0.0797, 0, 0.0279]], "relaxed_in": "r²SCAN", "starting_structure": "a calculated one from the Alexandria database"}, "values": {"filled_shells": null, "shares_at_the_fermi_level_percent": null}, "ground_state": {"method": "r²SCAN", "program": "our DFT code", "energy_above_hull_meV_per_atom": 6, "magnetic_order": "ferromagnetic", "kind_of_order_is_decided_in_this_method": false}, "notes_on_the_results": {"notes": ["A run for this analysis departs from the ground state's: a moment differs by 0.47 μB. So one of the two isn't converged, or they are in different states. For that reason its figures, which follow, don't count as the crystal's values. Filled states per atom, of the shells that this analysis covers, with their centre, and in brackets their mean energies around the 10% and the 90% mark: La 5d, 2.0 electrons at −2.16 eV (−6.43 to −0.20); La 4f, 0.2 electrons at −2.15 eV (−5.86 to −0.16); C 2p, 3.0 electrons at −4.15 eV (−9.15 to −1.35). Energies are from the Fermi level, and states are counted down to −12 eV, or −17 for La 5d and C 2p. A shell may have gaps between its marks, and a little weight in a distant band can pull either one far out. The d shell of La is wide enough to take in part of its neighbours' states, so its count can be too high. The f shell of La is empty in the free atom, so what is counted in it is mixed in from other states, and depends much on the projection.", "A run for this analysis departs from the ground state's: a moment differs by 0.47 μB. So one of the two isn't converged, or they are in different states. For that reason its figures, which follow, don't count as the crystal's values. States at the Fermi level, per eV and per atom of each element: Ca 3d 0.598, La 5d 0.564, La 4f 0.064 and C 2p 0.149. So the states there are 33% Ca 3d, 31% La 5d, 4% La 4f, 8% C 2p and 23% in other orbitals. The d shells of Ca and La are wide enough to take in part of their neighbours' states, so their shares can be too high. The f shell of La is empty in the free atom, so its share depends much on the projection. All the states, of both spins, per eV and atom: 0.599 at the Fermi level. Below it they average 0.980 over 0.3 eV and 0.623 over 1.5 eV, and above it 0.886 and 1.064. Within 1.5 eV of the Fermi level, and averaged over about 0.1 eV, that density is highest (1.33) at +1.40 eV. It is lowest (0.37) at −1.40 eV.", "The remaining notes are on the crystal's structure and ground state.", "The magnetic order is undecided, since a rougher run with opposed spins, which are slight within the atomic spheres, ended near or below parallel spins and wasn't followed up."]}, "run_times": {"this_property": ["Our DFT code, r²SCAN single point with density of states, 8 runs (6 atoms, 1,805-point k-mesh for the density of states, spin-polarised): from 84 s (300 k-points) to 3.5 min (1,280 k-points) on 16 vCPUs (AMD EPYC), summing to 20 min.", "Of these, the runs added for the analysis of the shells (methods run: r²SCAN) used 2.6 vCPU-hours.", "Of these, the runs added for the analysis of the Fermi level (methods run: r²SCAN) used 2.7 vCPU-hours.", "A calculation may also rest on runs that weren't added for it."]}}